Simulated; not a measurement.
{"formula": "MnPd3O8", "space_group": "R-3m", "property": "relaxed structure and formation energy", "method": {"name": "r²SCAN", "program": "dft", "known_error": "On oxides and halides in our tests, it missed measured formation enthalpies by 0.07 eV per atom and volumes by 1% on average. Its competing phases and elements may have used any of our builds. Put on one zero, their energies agreed within 0.13 meV per atom in nine of ten, but about one magnetic run in fifty ended in another state."}, "notes": ["A learned potential took the relaxation's first steps, and DFT finished it. No distortion of lower symmetry was looked for, except any that an order of spins or orbitals brings, so the crystal may be unstable against one.", "The hull is built from a list of measured and predicted phases of these elements, in the same method. Most of those were relaxed by a learned potential and then loosely by DFT, which in a few left the potential's cell as it was.", "In our tests the cohesive energies of 22 transition metals missed by 0.4 eV per atom on average, and a compound carries its elements' errors in proportion.", "A label such as O1 counts that element's sites, in the structure's order.", "Our list of phases has no other structure of this formula, so none was compared.", "Its gap is called direct or indirect in the zone of the magnetic cell, which is twice as large as the crystal's primitive cell and folds its bands.", "r²SCAN can choose the wrong magnetic order, or give one to a crystal that really has none."], "caution": "Some of these results are doubtful; see the notes after them.", "structure": {"cell": {"a": 6.061, "c": 14.107}, "sites": [["Mn", "3a", 0, 0, 0], ["Pd", "9d", 0.5, 0, 0.5], ["O", "6c", 0, 0, 0.2365], ["O", "18h", 0.1422, 0.8578, 0.0836]], "relaxed_in": "r²SCAN", "before_relaxation": {"source": "a calculated one, made by putting other elements into a structure from the Materials Project or the Crystallography Open Database and relaxing it with the learned potential PET-OMat", "space_group": "R-3m", "cell": {"a": 6.153, "c": 14.324}, "sites": [["Mn", "3a", 0, 0, 0], ["Pd", "9d", 0.5, 0, 0.5], ["O", "6c", 0, 0, 0.2355], ["O", "18h", 0.142, 0.858, 0.0847]]}}, "values": {"formation_energy_eV_per_atom": -0.793, "energy_above_hull_meV_per_atom": 45, "cohesive_energy_eV_per_atom": 3.98, "band_gap_eV": 1.81, "gap_is_direct": false, "least_direct_gap_eV": 1.84, "density_g_per_cm3": 5.57, "volume_Å3_per_atom": 12.47, "magnetic_order": "antiferromagnetic", "kind_of_order_is_decided_in_this_method": true, "net_moment_μB_per_formula_unit": 0.0, "dimensions_of_bonding": 3, "is_polar": false, "nearest_neighbours_Å": {"Mn–O": 1.9, "Pd–O": 2.01}, "neighbours": {"Mn": "6 O at 1.90 Å [MnO₆ octahedron, angles 86 to 94°]", "Pd": "6 O at 2.01 Å [PdO₆ octahedron, angles 80 to 100°]", "O1": "3 Pd at 2.01 Å", "O2": "1 Mn at 1.90 Å and 2 Pd at 2.01 Å"}, "shortest_distances_of_other_pairs_Å": {"Mn–Pd": 2.93, "Pd–Pd": 3.03}, "lowest_mixture_of_other_formulas": [{"formula": "PdO2", "space_group": "Pnnm", "share_of_atoms": 0.75, "formation_energy_eV_per_atom": -0.449, "structure_is_by_analogy": true}, {"formula": "MnO2", "space_group": "P4_2/mnm", "share_of_atoms": 0.25, "formation_energy_eV_per_atom": -2.008, "structure_is_from": "the Materials Project"}], "energy_above_that_mixture_meV_per_atom": 45}, "notes_on_the_results": {"notes": ["Through its 6 O, Mn shares edges with 6 Pd. Through its 6 O, Pd shares edges with 2 Mn and 4 Pd.", "The formation energy is relative to antiferromagnetic δ-Mn (lower in r²SCAN than its usual form), fcc Pd (ferromagnetic in r²SCAN, unlike the real metal; the moments lower that metal by about 10 meV per Pd atom) and O₂ molecules.", "Without a U, the gap in r²SCAN of a compound with moments on an open d shell can be several times too narrow."]}, "run_times": {"relaxation_and_ground_state": ["r²SCAN single point, 7 runs: from 7 s (12 atoms, 4×4×4 k-mesh, light settings) to 22 s (12 atoms, 7×7×7 k-mesh, spin-polarised) on 4 vCPUs (AMD EPYC), summing to 97 s.", "r²SCAN single point, 2 runs (spin-polarised): 10 s (12 atoms, 400 k-points) and 17 s (24 atoms, 200 k-points) on 16 vCPUs (AMD EPYC).", "r²SCAN relaxation (12 atoms, 4×4×4 k-mesh, spin-polarised, 5 steps): 17 s on 4 vCPUs (AMD EPYC).", "r²SCAN single point with band energies, 3 runs (24 atoms, 200 k-points, spin-polarised): from 22 s (bands at 25 k-points) to 27 s (bands at 33 k-points) on 16 vCPUs (AMD EPYC), summing to 74 s.", "Together these used 35 vCPU-minutes."]}}